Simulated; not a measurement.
{"formula": "C14H6Br2S4", "space_group": "P2_1/c", "property": "orbital make-up of the electronic states", "method": {"name": "r²SCAN+rVV10, with Löwdin's projections of the states", "program": "our DFT code", "known_error": "In our tests on 61 crystals, our DFT code and VASP agreed within 0.05 eV on a centre and 1 point on a share nine times in ten, but another choice of orbitals often changes a share by 10 to 60% of itself, and typically moves a centre by 0.1 eV, or by 0.3 for an early metal's d and 0.7 for a metal's p."}, "notes": ["Our DFT code projects the states on free atoms' orbitals, made orthogonal by Löwdin's method, and our own script averages over energy, so counts and shares are approximate.", "A shell's centre is the mean energy of the middle 80% of its filled states, over all its element's atoms, and its marks are the means around their 10% and 90% points. Its count includes its share of the bonds, so a formally empty shell has one too.", "Energies are from the valence-band top, and states are counted down to −12 eV, or −17 for C 2p, S 3p and Br 4p. A shell may have gaps between its marks, so its centre is a mean and needn't be a level. Weight in a distant band can pull a mark far out, and the centre too.", "The shares of the highest filled and the lowest empty state are means over any states that are degenerate with them. Those within 0.3 eV can differ, since a flatter band nearby can outweigh that state.", "The rest of the states lies in shells that aren't named, such as most elements' outer s, or in no orbital, as between the atoms.", "These states are calculated without spin–orbit coupling, which would split Br 4p."], "caution": "The crystal's structure or ground state is in some doubt; see the notes after the results.", "structure": {"cell": {"a": 3.868, "b": 11.759, "c": 15.354, "beta": 94.33}, "sites": [["C", "4e", 0.0082, 0.0184, 0.3773], ["C", "4e", 0.0413, 0.0206, 0.7095], ["C", "4e", 0.1347, 0.6237, 0.1117], ["C", "4e", 0.2229, 0.5554, 0.2647], ["C", "4e", 0.33, 0.5379, 0.3552], ["C", "4e", 0.441, 0.0556, 0.0007], ["C", "4e", 0.4956, 0.6081, 0.4175], ["H", "4e", 0.0547, 0.6015, 0.7684], ["H", "4e", 0.1322, 0.6745, 0.0531], ["H", "4e", 0.1514, 0.5279, 0.9293], ["S", "4e", 0.2534, 0.0962, 0.9006], ["S", "4e", 0.327, 0.6759, 0.207], ["Br", "4e", 0.3676, 0.241, 0.6005]], "relaxed_in": "r²SCAN+rVV10", "starting_structure": "a measured one from the Crystallography Open Database"}, "values": {"filled_shells": {"C 2p": {"electrons_per_atom": 3.0, "centre_eV": null, "lower_mark_eV": null, "upper_mark_eV": -1.6}, "H 1s": {"electrons_per_atom": 0.7, "centre_eV": -7.13, "lower_mark_eV": -10.1, "upper_mark_eV": -4.8}, "S 3p": {"electrons_per_atom": 3.9, "centre_eV": -4.46, "lower_mark_eV": null, "upper_mark_eV": -1.6}, "Br 4p": {"electrons_per_atom": 5.0, "centre_eV": -3.83, "lower_mark_eV": -7.1, "upper_mark_eV": -2.2}}, "shares_within_0.3_eV_of_the_valence_band_top_percent": {"C 2p": 93, "Br 4p": 3, "S 3p": 3, "the rest": 2}, "shares_within_0.3_eV_of_the_conduction_band_bottom_percent": {"C 2p": 72, "S 3p": 22, "Br 4p": 2, "the rest": 5}, "shares_of_the_highest_filled_state_percent": {"C 2p": 93, "Br 4p": 3, "S 3p": 2, "the rest": 1}, "shares_of_the_lowest_empty_state_percent": {"C 2p": 71, "S 3p": 21, "Br 4p": 2, "H 1s": 1, "the rest": 6}}, "ground_state": {"method": "r²SCAN+rVV10", "program": "our DFT code", "energy_above_hull_meV_per_atom": 237, "magnetic_order": "none"}, "notes_on_the_results": {"notes": ["Part of C 2p lies far down, among the s bands, which pull its lower mark down to −12.3 eV, and can pull its centre too, which comes out at −6.20 eV, so neither is given as a value.", "Part of S 3p lies far down, among the s bands, which pull its lower mark down to −9.0 eV, so that isn't given as a value.", "The remaining notes are on the crystal's structure and ground state.", "In our tests on crystals of molecules, so narrow a gap in r²SCAN+rVV10 was typically 25 to 40% narrower than HSE06's, which may itself be too narrow."]}, "run_times": {"this_property": ["Our DFT code, r²SCAN+rVV10 single point with density of states (52 atoms, 63 k-points, 300-point k-mesh for the density of states): 1.9 min on 16 vCPUs (AMD EPYC)."]}}